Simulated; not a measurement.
{"formula": "VC5O4NH4Se", "space_group": "P-1", "property": "a calculation that gave no result", "of": {"calculation": "the peeling of one layer"}, "method": {"name": "the peeling of one layer, for the crystal as relaxed in r²SCAN+rVV10", "program": "The DFT code for the ground state"}, "notes": ["The remaining notes are on the crystal's structure and ground state.", "Without a U, the gap in r²SCAN+rVV10 of a compound with moments on an open d shell can be several times too narrow.", "r²SCAN+rVV10 can choose the wrong magnetic order, or give one to a crystal that really has none."], "caution": "Some of these results are doubtful; see the notes after them.", "structure": {"cell": {"a": 7.048, "b": 10.835, "c": 10.909, "alpha": 115.17, "beta": 106.62, "gamma": 93.54}, "sites": [["N", "2i", 0.0134, 0.3064, 0.1138], ["N", "2i", 0.0319, 0.804, 0.5731], ["H", "2i", 0.0429, 0.4045, 0.5774], ["H", "2i", 0.1028, 0.8951, 0.9362], ["H", "2i", 0.1355, 1.0095, 0.7279], ["H", "2i", 0.1559, 0.5074, 0.1788], ["H", "2i", 0.2266, 0.0616, 0.178], ["H", "2i", 0.2843, 0.544, 0.528], ["H", "2i", 0.472, 0.9786, 0.8431], ["H", "2i", 0.4962, 0.4801, 0.2892], ["V", "2i", 0.2594, 0.1738, 0.5334], ["V", "2i", 0.2687, 0.6784, 0.0094], ["C", "2i", 0.035, 0.1839, 0.1137], ["C", "2i", 0.0738, 0.676, 0.5186], ["C", "2i", 0.1754, 0.9084, 0.6876], ["C", "2i", 0.1788, 0.4094, 0.1787], ["C", "2i", 0.2196, 0.16, 0.1753], ["C", "2i", 0.2567, 0.6483, 0.5776], ["C", "2i", 0.3637, 0.8894, 0.7508], ["C", "2i", 0.3693, 0.3933, 0.2418], ["C", "2i", 0.3931, 0.2659, 0.2399], ["C", "2i", 0.4077, 0.7571, 0.6962], ["O", "2i", 0.1631, 0.231, 0.6942], ["O", "2i", 0.1646, 0.7536, 0.1656], ["O", "2i", 0.1953, 0.9968, 0.3651], ["O", "2i", 0.1978, 0.4909, 0.8555], ["O", "2i", 0.3893, 0.2974, 0.5307], ["O", "2i", 0.4098, 0.79, 0.9969], ["O", "2i", 0.4725, 0.1036, 0.6363], ["O", "2i", 0.4723, 0.6144, 0.126], ["Se", "2i", 0.2858, 0.3509, 0.8697], ["Se", "2i", 0.2848, 0.8487, 0.3491]], "relaxed_in": "r²SCAN+rVV10", "starting_structure": "a measured one from the Crystallography Open Database"}, "ground_state": {"method": "r²SCAN+rVV10", "program": "dft", "energy_above_hull_meV_per_atom": 292, "magnetic_order": "antiferromagnetic"}, "notes_on_the_results": {"notes": ["Those differ slightly, which adds to the error of any difference between the runs, and can by itself fail a check.", "One of the crystal's layers was to be taken out into vacuum, but the free layer's band gap or moments differ so much from the crystal's that its magnetic electrons may have settled in another state, so the two energies aren't compared."]}, "run_times": {"this_calculation": ["r²SCAN+rVV10 single point, 2 runs (128 atoms, spin-polarised): 95 s (14 k-points) and 1.9 min (2 k-points, cell with vacuum) on 16 vCPUs (Intel Xeon).", "r²SCAN+rVV10 single point (128 atoms, 2 k-points, spin-polarised, cell with vacuum): 17 min on 32 vCPUs (Intel Xeon).", "Together these used 9.8 vCPU-hours."]}}